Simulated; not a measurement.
{"formula": "CeCrPO", "space_group": "P4/nmm", "property": "magnetic ground state among collinear orders", "method": {"name": "r²SCAN", "program": "dft", "known_error": "On compounds of Ce, Yb and the actinides in our tests, it told rightly whether a magnet has a net moment or is an antiferromagnet in 29 of 41, and gave moments to 30 of 43 that have no magnetic order. Its competing phases and elements may have used any of our builds. Put on one zero, their energies agreed within 0.13 meV per atom in nine of ten, but about one magnetic run in fifty ended in another state."}, "notes": ["The moments are spins alone, and a site's is that within a sphere whose radius is about 0.4 of its atom's shortest bond.", "r²SCAN leaves the 4f electron of trivalent Ce at the Fermi level, which can make an insulator a metal. A partly filled 4f shell has several states in r²SCAN, and a calculation can end in one that is up to 0.1 eV per atom above the lowest.", "Plain r²SCAN's moments in the antiferromagnetic metals that we tested were about right where the measured ones are large, but 1 to 2 μB too high where those are about 2 μB or less. Plain r²SCAN also gives moments, small or large, to many metals that have no magnetic order.", "The moment on Ce is the spin alone, without the orbital moment, which opposes the spin and is usually larger."], "caution": "Some of these results are doubtful; see the notes after them.", "values": {"magnetic_order": "antiferromagnetic", "kind_of_order_is_decided_in_this_method": false, "net_moment_μB_per_formula_unit": 0.0, "site_moments_μB": {"Ce": [0.55, -0.55], "Cr": [2.78, -2.78]}, "list_of_orders": [{"order": "the ground state's order (spins opposed in all of the Cr–Cr pairs at 2.76 Å, none at 3.90 Å and none of the Ce–Ce pairs at 3.74 Å)", "energy_meV_per_magnetic_atom": -157}, {"order": "spins opposed in all of the Cr–Cr pairs at 2.76 Å, none at 3.90 Å and all of the Ce–Ce pairs at 3.74 Å", "energy_meV_per_magnetic_atom": -155}, {"order": "spins opposed in half of the Cr–Cr pairs at 2.76 Å, half at 3.90 Å and half of the Ce–Ce pairs at 3.74 Å", "energy_meV_per_magnetic_atom": -53}, {"order": "parallel spins", "energy_meV_per_magnetic_atom": 0}]}, "structure": {"origin_choice": 2, "cell": {"a": 3.902, "c": 8.571}, "sites": [["Ce", "2c", 0.25, 0.25, 0.3528], ["Cr", "2a", 0.75, 0.25, 0], ["P", "2c", 0.25, 0.25, 0.8333], ["O", "2b", 0.75, 0.25, 0.5]], "relaxed_in": "r²SCAN", "starting_structure": "a calculated one from the Open Quantum Materials Database"}, "ground_state": {"method": "r²SCAN", "program": "dft", "energy_above_hull_meV_per_atom": 0}, "notes_on_the_results": {"notes": ["By their coarse meshes of k-points, the list's energies can be several meV off.", "The magnetic order is undecided, since the lowest states are too close to rank with confidence. One of them has a net moment of 0.5 μB per formula unit, and the values are for another. Cr spins are opposed in all of the Cr–Cr pairs at 2.76 Å and in none at 3.90 Å. Ce spins are parallel out to 5.52 Å, and opposed in all of the Ce–Ce pairs at 6.65 Å and in none at 6.67 Å.", "This is the lowest state found from 22 collinear starts. The list's distances and energies, per Ce or Cr atom, are from rougher runs with fewer k-points, on one structure close to the final one. With the two compared states relaxed and with the full k-points, this state lies 98 meV per Ce or Cr atom below parallel spins. The list leaves out further states, from −45 up.", "In its magnetic order, a distortion shifts atoms by up to 0.01 Å, which is averaged out in the structure that is given."]}}